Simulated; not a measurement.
{"formula": "RbAc2AgS4", "space_group": "Cmcm", "property": "relaxed structure and formation energy", "method": {"name": "r²SCAN+rVV10", "program": "dft", "known_error": "On compounds with a large volume per atom in our tests, it missed measured formation enthalpies by 0.06 eV per atom and volumes by 1.7% on average."}, "notes": ["A learned potential took the relaxation's first steps, and DFT finished it. No distortion of lower symmetry was looked for, except any that an order of spins or orbitals brings, so the crystal may be unstable against one.", "The values with spin–orbit coupling rest on a further run, with no atom moved. All the others leave it out.", "The hull is built from a list of measured and predicted phases of these elements, in the same method. Most of those were relaxed by a learned potential and then loosely by DFT, which in a few left the potential's cell as it was.", "In our tests the cohesive energies of 22 transition metals missed by 0.4 eV per atom on average, and a compound carries its elements' errors in proportion.", "A label such as S1 counts that element's sites, in the structure's order.", "The formation energy is relative to bcc Rb, fcc Ag, fcc Ac and orthorhombic S₈.", "Our list of phases has no other structure of this formula, so none was compared.", "Actinium has no stable isotope, so this crystal is radioactive.", "r²SCAN+rVV10 puts Cu's and Ag's filled d levels too high, so such a compound's gap is typically 0.6 to 1.1 eV too narrow, and can close."], "structure": {"cell": {"a": 4.354, "b": 14.51, "c": 14.858}, "sites": [["Rb", "4c", 0, 0.1115, 0.25], ["Ag", "4c", 0, 0.8397, 0.25], ["Ac", "8f", 0, 0.3672, 0.0633], ["S", "4a", 0, 0, 0], ["S", "4c", 0, 0.4364, 0.25], ["S", "8f", 0, 0.2635, 0.6097]], "relaxed_in": "r²SCAN+rVV10", "before_relaxation": {"source": "a calculated one from the Alexandria database", "space_group": "Cmcm", "cell": {"a": 4.381, "b": 14.685, "c": 14.991}, "sites": [["Rb", "4c", 0, 0.1106, 0.25], ["Ag", "4c", 0, 0.838, 0.25], ["Ac", "8f", 0, 0.3674, 0.063], ["S", "4a", 0, 0, 0], ["S", "4c", 0, 0.4339, 0.25], ["S", "8f", 0, 0.2613, 0.6074]]}}, "values": {"formation_energy_eV_per_atom": -1.916, "energy_above_hull_meV_per_atom": 19, "cohesive_energy_eV_per_atom": 4.91, "band_gap_eV": 2.07, "gap_is_direct": false, "least_direct_gap_eV": 2.12, "density_g_per_cm3": 5.49, "volume_Å3_per_atom": 29.33, "magnetic_order": "none", "formation_energy_with_spin_orbit_eV_per_atom": -1.913, "band_gap_with_spin_orbit_eV": 2.07, "least_direct_gap_with_spin_orbit_eV": 2.11, "dimensions_of_bonding": 3, "is_polar": false, "nearest_neighbours_Å": {"Ag–S": 2.57, "Ac–S": 2.95, "Rb–S": 3.35}, "neighbours": {"Rb": "8 S (2 at 3.35, 4 at 3.52 and 2 at 4.05 Å) and 3 Ag (1 at 3.94 and 2 at 3.96 Å) [1 more S at 4.71 Å]", "Ag": "4 S (2 at 2.57 and 2 at 2.59 Å) and 4 Ac at 3.55 Å [AgS₄ tetrahedron]", "Ac": "6 S at 2.95 to 3.06 Å and 2 Ag at 3.55 Å [AcS₆ octahedron, angles 83 to 94°]", "S1": "4 Ac at 3.06 Å and 2 Rb at 4.05 Å", "S2": "2 Ag at 2.59 Å (114° apart), 2 Ac at 2.95 Å and 2 Rb at 3.35 Å", "S3": "1 Ag at 2.57 Å, 3 Ac (2 at 2.97 and 1 at 2.98 Å) and 2 Rb at 3.52 Å"}, "lowest_mixture_of_other_formulas": [{"formula": "AcAgS2", "space_group": "P2_1/c", "share_of_atoms": 0.5, "formation_energy_eV_per_atom": -1.686, "structure_is_from": "Alexandria"}, {"formula": "RbAcS2", "space_group": "R-3m", "share_of_atoms": 0.5, "formation_energy_eV_per_atom": -2.184, "structure_is_by_analogy": true}], "energy_above_that_mixture_meV_per_atom": 19}, "notes_on_the_results": {"notes": ["Through its 4 S, Ag shares edges with 4 Ac, and corners with 2 Ag (Ag–S–Ag 114°) and 2 Ac. Through its 6 S, Ac shares edges with 2 Ag and 5 Ac, and corners with 1 Ag and 3 Ac (Ac–S–Ac 140 to 180°). That count leaves out Rb.", "No moments survive from a start with parallel spins.", "The band gap is indirect, from Γ to the zone-boundary point k = (0, 1, 0). The least direct gap lies at the zone-boundary point k = (0, 1, 0). Here k is in the reciprocal axes of the conventional cell."]}, "run_times": {"relaxation_and_ground_state": ["The learned potential PET-MAD, first guess at the structure, which DFT may not use (16 atoms): 7 s on 4 vCPUs (AMD EPYC).", "r²SCAN+rVV10 single point, 3 runs (16 atoms): from 39 s (12 k-points) to 1.9 min (24 k-points, spin-polarised) on 4 vCPUs (Intel Xeon), summing to 3.4 min.", "r²SCAN+rVV10 relaxation (16 atoms, 24 k-points, 6 steps): 1.9 min on 16 vCPUs (Intel Xeon).", "r²SCAN+rVV10 single point with band energies (16 atoms, 24 k-points, bands at 60 k-points): 16 s on 16 vCPUs (AMD EPYC).", "r²SCAN+rVV10 single point with band energies (16 atoms, 24 k-points, bands at 10 k-points): 59 s on 4 vCPUs (Intel Xeon).", "r²SCAN+rVV10+SOC single point with band energies (16 atoms, 12 k-points, bands at 10 k-points): 49 s on 16 vCPUs (AMD EPYC).", "Together these used 66 vCPU-minutes."]}}